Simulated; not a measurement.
{"material": "amorphous Si₂₅Sb₁₅Se₆₀", "nominal_atomic_percent": {"Sb": 15.0, "Se": 60.0, "Si": 25.0}, "how_its_cells_were_made": "A learned potential (a NEP) cooled 6 melts of about 100 atoms (starting temperature 1200 K) at 0.7 K/ps, under 0.3 GPa, and another, PET-MAD, annealed them. VASP, in r²SCAN+rVV10 without spin, then relaxed each glass's atoms and volume at 0 K. The melts were cooled under a load, which was chosen to bring six trial glasses near their measured densities. So fast a quench leaves more disorder than a real glass has, and the composition may really crystallise or unmix.", "cell": "Number 5 of 6. One cell's values scatter about the glass's.", "atoms_in_the_cell": {"Sb": 14, "Se": 58, "Si": 24}, "structure": {"method": "A learned potential's quench, last relaxed in r²SCAN+rVV10 by our DFT code.", "cubic_cell_side_angstrom": 14.468, "positions_angstrom": {"Sb": [[14.4, 2.0, 10.6], [0.81, 4.76, 5.03], [5.97, 0.19, 4.35], [5.32, 12.89, 0.73], [8.49, 2.7, 3.15], [2.96, 8.88, 8.23], [12.84, 7.28, 7.37], [13.4, 4.44, 7.26], [8.77, 0.95, 12.99], [11.56, 10.9, 0.93], [1.82, 4.55, 12.65], [14.14, 7.36, 4.75], [5.72, 7.74, 7.93], [11.16, 4.66, 5.41]], "Se": [[4.44, 4.62, 2.92], [3.43, 11.44, 14.21], [13.89, 4.28, 11.71], [0.96, 9.9, 10.75], [5.26, 8.46, 1.13], [1.68, 11.82, 3.44], [13.31, 2.45, 0.49], [6.74, 1.86, 1.35], [13.76, 13.61, 1.98], [1.51, 4.22, 0.76], [6.22, 9.73, 12.11], [10.37, 0.03, 0.42], [5.08, 11.08, 4.02], [5.29, 1.63, 7.92], [8.1, 6.79, 10.78], [10.47, 12.88, 6.43], [1.86, 2.88, 8.59], [14.2, 10.88, 7.21], [11.72, 8.09, 11.55], [6.55, 2.71, 4.88], [10.07, 8.8, 0.48], [7.31, 11.23, 0.95], [1.74, 1.37, 2.99], [6.32, 13.44, 12.81], [13.63, 10.44, 13.88], [9.06, 1.73, 7.01], [10.35, 5.54, 13.54], [4.42, 4.89, 9.83], [5.99, 10.35, 7.69], [1.36, 6.85, 8.98], [3.0, 8.11, 12.9], [13.29, 14.19, 12.37], [14.38, 14.42, 5.8], [3.27, 5.1, 6.19], [1.97, 0.41, 13.94], [13.47, 6.88, 0.25], [3.98, 1.29, 11.29], [8.52, 10.37, 4.84], [7.66, 2.98, 10.45], [8.24, 13.54, 9.53], [3.13, 12.62, 6.81], [12.6, 5.64, 3.49], [10.44, 6.9, 6.39], [12.15, 11.4, 10.2], [6.11, 7.63, 5.35], [11.78, 0.56, 8.98], [10.85, 2.43, 12.23], [2.63, 8.91, 5.62], [8.04, 5.09, 2.16], [8.27, 13.84, 3.42], [5.19, 4.68, 13.94], [7.61, 4.81, 7.48], [10.82, 4.88, 9.72], [6.69, 13.36, 6.55], [12.91, 9.72, 2.84], [9.46, 11.33, 12.31], [0.83, 13.46, 9.34], [1.71, 8.61, 2.01]], "Si": [[3.07, 11.1, 5.12], [8.47, 12.61, 5.36], [4.59, 9.55, 13.7], [11.75, 13.55, 10.71], [8.55, 4.94, 9.57], [3.22, 7.55, 0.64], [6.38, 9.87, 5.5], [11.48, 7.5, 13.76], [0.87, 12.83, 7.15], [0.45, 0.95, 1.14], [3.5, 5.27, 0.96], [1.99, 1.97, 12.25], [7.35, 11.42, 13.15], [4.0, 2.67, 9.5], [7.34, 2.65, 8.22], [2.66, 5.12, 8.32], [9.81, 14.33, 8.07], [6.13, 4.08, 1.47], [11.94, 1.13, 13.68], [14.1, 8.92, 1.07], [10.29, 6.35, 11.41], [9.53, 13.46, 11.44], [0.76, 13.88, 3.74], [14.36, 11.3, 9.51]]}}, "density": {"method": "The volume that VASP's r²SCAN+rVV10 gave after the learned potential's quench.", "known_error": "It was about 4% under the measured density in 32 chalcogenide glasses and films.", "g_per_cm3": 3.82}, "thermal_conductivity": {"method": "Calculated by the harmonic theory of Allen and Feldman, in r²SCAN+rVV10 without spin, by our plane-wave PAW DFT code. That relaxed the cell's atoms again at its volume, to 0.003 eV/Å, and found its force constants by perturbation theory, at 300 eV and Γ. They were interpolated to 4×4×4 wavevectors, with the long-ranged forces of the Born charges. A mode's diffusivity sums its couplings to the others by the heat flux, and we gave that sum's delta function a Gaussian's standard deviation of 0.48 meV, which is four spacings of the lower half of the modes. The modes have Bose–Einstein statistics, and the structure is frozen at every temperature. Anharmonicity, the long free paths of sound waves, any electrons' heat and a film's interfaces are left out.", "known_error": "It usually reads low, and it failed its check on changes. For about 35 chalcogenide glasses and films at room temperature, it gave a median of about 0.75 of the measured value, and 0.6 to 1.15 for eight in ten. Most bulk selenides read about 0.7, as did Ge₂Sb₂Te₅, the best-measured film, while one laboratory's films and two Te-rich glasses mostly read high. It followed the changes among bulk Ge–Ga–Se glasses, but among like tellurides it did worse than assuming none. Other temperatures are unchecked, and many such glasses soften or crystallise below 600 K.", "at_300_k_w_per_m_k": 0.135, "along_x_y_and_z_at_300_k_w_per_m_k": [0.14, 0.129, 0.136], "by_temperature_w_per_m_k": {"100 K": 0.112, "150 K": 0.123, "200 K": 0.129, "250 K": 0.132, "300 K": 0.135, "400 K": 0.138, "500 K": 0.139, "600 K": 0.14}}, "dielectric_response": {"method": "Perturbation theory in r²SCAN+rVV10 by our DFT code, on one shifted k-point, with the ions' part from the harmonic modes at Γ. One soft mode can dominate that part in a cell.", "known_error": "These weren't checked against measurements, and defect levels in a quenched cell's gap can inflate them. In 99 chalcogenide cells the electronic constant was a median 6% above that of a method in VASP, and the static one 9%.", "electronic_dielectric_constant": 5.84, "static_dielectric_constant": 8.52, "mean_born_charges_e": {"Sb": 1.48, "Se": -1.27, "Si": 2.2}}, "run_times": ["r²SCAN+rVV10 relaxation, perturbation theory with a field and Allen–Feldman sums in our DFT code (96 atoms): 942 s on 16 vCPUs (AMD EPYC)."]}